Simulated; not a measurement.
{"series": "A free film of tetragonal (P4₂/nmc) ZrO2 with (101) faces, at its crystal's own lattice, with 2 × (H2O taken up) on each face of the cell", "what_changes": "the thickness", "about": "These values are gathered from the members' own records, and the series may have further members that aren't given here. A pair of members is compared in the methods that have both. The methods disagree on it if two put it in opposite orders, each by more than any stated margin, and it's otherwise too close to tell if one is within that margin. Signs are counted likewise. A percentage is null where the mean size is within the margin. Agreement between methods doesn't show that they're right.", "quantities": [{"quantity": "the mean surface energy of its two faces, against free H2O at 0 K, in J/m²", "methods_and_checks": ["Single points, in VASP unless another code is named, on r²SCAN+rVV10 structures that the learned potential PET-MAD searched, at 0 K with static nuclei. One-shot HSE06 is HSE06's energy and levels on r²SCAN+rVV10's orbitals, without self-consistency. r²SCAN+rVV10's adsorption energies of water, with no vibrations, against 10 heats measured on oxides' powders: 39% off on average (our mark is 25%), and 10 are too large in size; the changes between them are 59% off (mark 50%), and 26 of 33 go the right way. This missed our marks. r²SCAN+rVV10's adsorption energies of water and ammonia, with no vibrations, against 6 from thermal desorption off single faces of TiO2 and MgO: 24% off on average (our mark is 25%), and 5 are too large in size; the changes between them are 40% off (mark 50%), and 6 of 6 go the right way. This met our marks. r²SCAN+rVV10's surface energies with water, against 7 measured on powders: 62% off on average (our mark is 25%), and 0 are too large in size; the changes between them are 92% off (mark 50%), and 13 of 17 go the right way. This missed our marks. A search with twice the effort, from another seed, found a lower form, by over 0.02 J/m², in 3 of 34 films with an ending or moved ions that keep their phase. The largest gain was 0.09 J/m², or 8% of their mean surface energy. The records give the forms so found, but a film with no such start may have missed as much."], "members": [{"member": "5 layers", "r²SCAN+rVV10": 0.429, "r²SCAN": 0.276, "PBEsol": 0.296, "LDA": 0.316, "one-shot HSE06": 0.299}, {"member": "6 layers", "r²SCAN+rVV10": 0.431, "r²SCAN": 0.277, "PBEsol": 0.299, "LDA": 0.321, "one-shot HSE06": 0.301}], "agreement": {"margin": 0.02, "all methods": {"on_each_member's_sign": {"agree": 2, "disagree": 0}, "on_each_pair's_order": {"agree": 0, "disagree": 0, "too_close_to_tell": 1}}, "r²SCAN against r²SCAN+rVV10": {"on_each_member's_sign": {"agree": 2, "disagree": 0}, "on_each_pair's_order": {"agree": 0, "disagree": 0, "too_close_to_tell": 1}, "mean_difference": -0.153, "mean_absolute_difference_as_percent_of_the_mean_size": 35.7, "mean_absolute_difference_in_changes_between_members_as_percent_of_their_mean_size": null}, "PBEsol against r²SCAN+rVV10": {"on_each_member's_sign": {"agree": 2, "disagree": 0}, "on_each_pair's_order": {"agree": 0, "disagree": 0, "too_close_to_tell": 1}, "mean_difference": -0.133, "mean_absolute_difference_as_percent_of_the_mean_size": 30.8, "mean_absolute_difference_in_changes_between_members_as_percent_of_their_mean_size": null}, "LDA against r²SCAN+rVV10": {"on_each_member's_sign": {"agree": 2, "disagree": 0}, "on_each_pair's_order": {"agree": 0, "disagree": 0, "too_close_to_tell": 1}, "mean_difference": -0.111, "mean_absolute_difference_as_percent_of_the_mean_size": 25.9, "mean_absolute_difference_in_changes_between_members_as_percent_of_their_mean_size": null}, "one-shot HSE06 against r²SCAN+rVV10": {"on_each_member's_sign": {"agree": 2, "disagree": 0}, "on_each_pair's_order": {"agree": 0, "disagree": 0, "too_close_to_tell": 1}, "mean_difference": -0.13, "mean_absolute_difference_as_percent_of_the_mean_size": 30.2, "mean_absolute_difference_in_changes_between_members_as_percent_of_their_mean_size": null}}}, {"quantity": "the film's energy over the compound's usual crystal, against free H2O at 0 K, in meV per cation", "methods_and_checks": ["Single points, in VASP unless another code is named, on r²SCAN+rVV10 structures that the learned potential PET-MAD searched, at 0 K with static nuclei. One-shot HSE06 is HSE06's energy and levels on r²SCAN+rVV10's orbitals, without self-consistency. r²SCAN+rVV10's adsorption energies of water, with no vibrations, against 10 heats measured on oxides' powders: 39% off on average (our mark is 25%), and 10 are too large in size; the changes between them are 59% off (mark 50%), and 26 of 33 go the right way. This missed our marks. r²SCAN+rVV10's adsorption energies of water and ammonia, with no vibrations, against 6 from thermal desorption off single faces of TiO2 and MgO: 24% off on average (our mark is 25%), and 5 are too large in size; the changes between them are 40% off (mark 50%), and 6 of 6 go the right way. This met our marks. r²SCAN+rVV10's surface energies with water, against 7 measured on powders: 62% off on average (our mark is 25%), and 0 are too large in size; the changes between them are 92% off (mark 50%), and 13 of 17 go the right way. This missed our marks. A search with twice the effort, from another seed, found a lower form, by over 0.02 J/m², in 3 of 34 films with an ending or moved ions that keep their phase. The largest gain was 0.09 J/m², or 8% of their mean surface energy. The records give the forms so found, but a film with no such start may have missed as much."], "members": [{"member": "5 layers", "r²SCAN+rVV10": 182.6, "r²SCAN": 158.1, "PBEsol": 162.8, "LDA": 144.4, "one-shot HSE06": 181.4}, {"member": "6 layers", "r²SCAN+rVV10": 162.9, "r²SCAN": 145.3, "PBEsol": 149.4, "LDA": 130.7, "one-shot HSE06": 167.7}], "agreement": {"margin": 3.0, "all methods": {"on_each_member's_sign": {"agree": 2, "disagree": 0}, "on_each_pair's_order": {"agree": 1, "disagree": 0}}, "r²SCAN against r²SCAN+rVV10": {"on_each_member's_sign": {"agree": 2, "disagree": 0}, "on_each_pair's_order": {"agree": 1, "disagree": 0}, "mean_difference": -21.0, "mean_absolute_difference_as_percent_of_the_mean_size": 12.2, "mean_absolute_difference_in_changes_between_members_as_percent_of_their_mean_size": 35.0}, "PBEsol against r²SCAN+rVV10": {"on_each_member's_sign": {"agree": 2, "disagree": 0}, "on_each_pair's_order": {"agree": 1, "disagree": 0}, "mean_difference": -16.6, "mean_absolute_difference_as_percent_of_the_mean_size": 9.6, "mean_absolute_difference_in_changes_between_members_as_percent_of_their_mean_size": 32.0}, "LDA against r²SCAN+rVV10": {"on_each_member's_sign": {"agree": 2, "disagree": 0}, "on_each_pair's_order": {"agree": 1, "disagree": 0}, "mean_difference": -35.2, "mean_absolute_difference_as_percent_of_the_mean_size": 20.4, "mean_absolute_difference_in_changes_between_members_as_percent_of_their_mean_size": 30.5}, "one-shot HSE06 against r²SCAN+rVV10": {"on_each_member's_sign": {"agree": 2, "disagree": 0}, "on_each_pair's_order": {"agree": 1, "disagree": 0}, "mean_difference": 1.8, "mean_absolute_difference_as_percent_of_the_mean_size": 1.7, "mean_absolute_difference_in_changes_between_members_as_percent_of_their_mean_size": 30.5}}}, {"quantity": "the film's gap, in eV", "methods_and_checks": ["Single points, in VASP unless another code is named, on r²SCAN+rVV10 structures that the learned potential PET-MAD searched, at 0 K with static nuclei. One-shot HSE06 is HSE06's energy and levels on r²SCAN+rVV10's orbitals, without self-consistency. The crystals' ionisation energies in HSE06, one-shot or self-consistent, against 9 from photoemission on oxides and GaN: 7% off on average (our mark is 10%), and 3 are too large in size; the changes between them are 71% off (mark 50%), and 24 of 27 go the right way. This missed our marks. A search with twice the effort, from another seed, found a lower form, by over 0.02 J/m², in 3 of 34 films with an ending or moved ions that keep their phase. The largest gain was 0.09 J/m², or 8% of their mean surface energy. The records give the forms so found, but a film with no such start may have missed as much. With hydrogen on the faces, the levels depend on which of several nearly tied arrangements is lowest. In 33 of our first 94 watered films with several forms, those within 0.1 eV of each other differed by over 0.5 eV in the vacuum's step, and by up to 1.9 eV, or 30% of an ionisation energy. One-shot gaps are wider than self-consistent ones by 10% in TiO2, 32% in CeO2, and within 5% of them in our other compounds that had both."], "members": [{"member": "5 layers", "r²SCAN+rVV10": 4.65, "one-shot HSE06": 5.95}, {"member": "6 layers", "r²SCAN+rVV10": 4.61, "one-shot HSE06": 5.9}], "agreement": {"margin": 0.05, "one-shot HSE06 against r²SCAN+rVV10": {"on_each_member's_sign": {"agree": 2, "disagree": 0}, "on_each_pair's_order": {"agree": 0, "disagree": 0, "too_close_to_tell": 1}, "mean_difference": 1.29, "mean_absolute_difference_as_percent_of_the_mean_size": 28.0, "mean_absolute_difference_in_changes_between_members_as_percent_of_their_mean_size": null}}}, {"quantity": "the crystal's ionisation energy through the film's faces, as their mean, in eV", "methods_and_checks": ["Single points, in VASP unless another code is named, on r²SCAN+rVV10 structures that the learned potential PET-MAD searched, at 0 K with static nuclei. One-shot HSE06 is HSE06's energy and levels on r²SCAN+rVV10's orbitals, without self-consistency. The crystals' ionisation energies in HSE06, one-shot or self-consistent, against 9 from photoemission on oxides and GaN: 7% off on average (our mark is 10%), and 3 are too large in size; the changes between them are 71% off (mark 50%), and 24 of 27 go the right way. This missed our marks. A search with twice the effort, from another seed, found a lower form, by over 0.02 J/m², in 3 of 34 films with an ending or moved ions that keep their phase. The largest gain was 0.09 J/m², or 8% of their mean surface energy. The records give the forms so found, but a film with no such start may have missed as much. With hydrogen on the faces, the levels depend on which of several nearly tied arrangements is lowest. In 33 of our first 94 watered films with several forms, those within 0.1 eV of each other differed by over 0.5 eV in the vacuum's step, and by up to 1.9 eV, or 30% of an ionisation energy. One-shot gaps are wider than self-consistent ones by 10% in TiO2, 32% in CeO2, and within 5% of them in our other compounds that had both."], "members": [{"member": "5 layers", "r²SCAN+rVV10": 6.97, "one-shot HSE06": 7.69}, {"member": "6 layers", "r²SCAN+rVV10": 6.98, "one-shot HSE06": 7.69}], "agreement": {"margin": 0.05, "one-shot HSE06 against r²SCAN+rVV10": {"on_each_member's_sign": {"agree": 2, "disagree": 0}, "on_each_pair's_order": {"agree": 0, "disagree": 0, "too_close_to_tell": 1}, "mean_difference": 0.715, "mean_absolute_difference_as_percent_of_the_mean_size": 10.3, "mean_absolute_difference_in_changes_between_members_as_percent_of_their_mean_size": null}}}, {"quantity": "the energy of the change from the bare film, against free H2O at 0 K, in eV for each (H2O taken up)", "methods_and_checks": ["Single points, in VASP unless another code is named, on r²SCAN+rVV10 structures that the learned potential PET-MAD searched, at 0 K with static nuclei. One-shot HSE06 is HSE06's energy and levels on r²SCAN+rVV10's orbitals, without self-consistency. r²SCAN+rVV10's adsorption energies of water, with no vibrations, against 10 heats measured on oxides' powders: 39% off on average (our mark is 25%), and 10 are too large in size; the changes between them are 59% off (mark 50%), and 26 of 33 go the right way. This missed our marks. r²SCAN+rVV10's adsorption energies of water and ammonia, with no vibrations, against 6 from thermal desorption off single faces of TiO2 and MgO: 24% off on average (our mark is 25%), and 5 are too large in size; the changes between them are 40% off (mark 50%), and 6 of 6 go the right way. This met our marks. r²SCAN+rVV10's surface energies with water, against 7 measured on powders: 62% off on average (our mark is 25%), and 0 are too large in size; the changes between them are 92% off (mark 50%), and 13 of 17 go the right way. This missed our marks. A search with twice the effort, from another seed, found a lower form, by over 0.02 J/m², in 3 of 34 films with an ending or moved ions that keep their phase. The largest gain was 0.09 J/m², or 8% of their mean surface energy. The records give the forms so found, but a film with no such start may have missed as much."], "members": [{"member": "5 layers", "r²SCAN+rVV10": -1.465, "r²SCAN": -1.366, "PBEsol": -1.27, "LDA": -1.554, "one-shot HSE06": -1.222}, {"member": "6 layers", "r²SCAN+rVV10": -1.464, "r²SCAN": -1.367, "PBEsol": -1.267, "LDA": -1.548, "one-shot HSE06": -1.222}], "agreement": {"margin": 0.03, "all methods": {"on_each_member's_sign": {"agree": 2, "disagree": 0}, "on_each_pair's_order": {"agree": 0, "disagree": 0, "too_close_to_tell": 1}}, "r²SCAN against r²SCAN+rVV10": {"on_each_member's_sign": {"agree": 2, "disagree": 0}, "on_each_pair's_order": {"agree": 0, "disagree": 0, "too_close_to_tell": 1}, "mean_difference": 0.098, "mean_absolute_difference_as_percent_of_the_mean_size": 6.7, "mean_absolute_difference_in_changes_between_members_as_percent_of_their_mean_size": null}, "PBEsol against r²SCAN+rVV10": {"on_each_member's_sign": {"agree": 2, "disagree": 0}, "on_each_pair's_order": {"agree": 0, "disagree": 0, "too_close_to_tell": 1}, "mean_difference": 0.196, "mean_absolute_difference_as_percent_of_the_mean_size": 13.4, "mean_absolute_difference_in_changes_between_members_as_percent_of_their_mean_size": null}, "LDA against r²SCAN+rVV10": {"on_each_member's_sign": {"agree": 2, "disagree": 0}, "on_each_pair's_order": {"agree": 0, "disagree": 0, "too_close_to_tell": 1}, "mean_difference": -0.0865, "mean_absolute_difference_as_percent_of_the_mean_size": 5.9, "mean_absolute_difference_in_changes_between_members_as_percent_of_their_mean_size": null}, "one-shot HSE06 against r²SCAN+rVV10": {"on_each_member's_sign": {"agree": 2, "disagree": 0}, "on_each_pair's_order": {"agree": 0, "disagree": 0, "too_close_to_tell": 1}, "mean_difference": 0.243, "mean_absolute_difference_as_percent_of_the_mean_size": 16.6, "mean_absolute_difference_in_changes_between_members_as_percent_of_their_mean_size": null}}}, {"quantity": "the mean surface stress, in N/m", "methods_and_checks": ["Single points, in VASP unless another code is named, on r²SCAN+rVV10 structures that the learned potential PET-MAD searched, at 0 K with static nuclei. One-shot HSE06 is HSE06's energy and levels on r²SCAN+rVV10's orbitals, without self-consistency. It hasn't been checked against measurements. A search with twice the effort, from another seed, found a lower form, by over 0.02 J/m², in 3 of 34 films with an ending or moved ions that keep their phase. The largest gain was 0.09 J/m², or 8% of their mean surface energy. The records give the forms so found, but a film with no such start may have missed as much."], "members": [{"member": "5 layers", "r²SCAN+rVV10": 3.12}, {"member": "6 layers", "r²SCAN+rVV10": 3.2}]}]}